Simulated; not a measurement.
{"series": "Metals at charge +4 in amorphous La₂Si₂O₇", "what_changes": "the metal", "about": "These values are gathered from the members' own records, and the series may have further members that aren't given here. A pair of members is compared in the methods that have both. The methods disagree on it if two put it in opposite orders, each by more than any stated margin, and it's otherwise too close to tell if one is within that margin. Signs are counted likewise. A percentage is null where the mean size is within the margin. Agreement between methods doesn't show that they're right.", "quantities": [{"quantity": "the barrier to moving 10 Å from the lowest site, in eV", "methods_and_checks": ["Plane-wave PAW DFT, at Γ, as means over one to four periodic amorphous cells. The cells were quenched by a learned potential, or built by bond switching with an assumed chemistry and annealed by one, and then relaxed by DFT. r²SCAN found the structures. The other methods are single points at its lowest sites and its one or two highest tops, and may themselves prefer others. DD-PBE0 is PBE0 with 1/ε∞ of exact exchange. The guest is one added atom, and a charge is the whole cell's. The barriers missed their check, as singly charged ions' barriers in SiO₂ and As₂Se₃ were about a quarter too low, and most other films and charges are unchecked. Cells scatter by about 20%, and barriers over 2.8 eV are usually too high, as lower chains are missed."], "members": [{"member": "Zr", "note": "r²SCAN's cells give 4.93 and 3.72. Some have doubts on their state or path.", "r²SCAN": 4.32, "r²SCAN+rVV10": 4.34, "PBEsol": 3.96, "HSE06": 4.32, "DD-PBE0": 4.41}, {"member": "Mo", "note": "r²SCAN's cells give 4.09 and 5.15. Some have doubts on their state or path.", "r²SCAN": 4.62, "r²SCAN+rVV10": 4.61, "PBEsol": 4.08, "HSE06": 4.59, "DD-PBE0": 4.68}, {"member": "Hf", "note": "r²SCAN's cells give 6.33 and 5.79. Some have doubts on their state or path.", "r²SCAN": 6.06, "r²SCAN+rVV10": 6.06, "PBEsol": 5.48, "HSE06": 6.05, "DD-PBE0": 6.17}], "agreement": {"margin": 0.15, "all methods": {"on_each_member's_sign": {"agree": 3, "disagree": 0}, "on_each_pair's_order": {"agree": 2, "disagree": 0, "too_close_to_tell": 1}}, "r²SCAN+rVV10 against r²SCAN": {"on_each_member's_sign": {"agree": 3, "disagree": 0}, "on_each_pair's_order": {"agree": 3, "disagree": 0}, "mean_difference": 0.00333, "mean_absolute_difference_as_percent_of_the_mean_size": 0.2, "mean_absolute_difference_in_changes_between_members_as_percent_of_their_mean_size": 1.7}, "PBEsol against r²SCAN": {"on_each_member's_sign": {"agree": 3, "disagree": 0}, "on_each_pair's_order": {"agree": 2, "disagree": 0, "too_close_to_tell": 1}, "mean_difference": -0.493, "mean_absolute_difference_as_percent_of_the_mean_size": 9.9, "mean_absolute_difference_in_changes_between_members_as_percent_of_their_mean_size": 12.6}, "HSE06 against r²SCAN": {"on_each_member's_sign": {"agree": 3, "disagree": 0}, "on_each_pair's_order": {"agree": 3, "disagree": 0}, "mean_difference": -0.0133, "mean_absolute_difference_as_percent_of_the_mean_size": 0.3, "mean_absolute_difference_in_changes_between_members_as_percent_of_their_mean_size": 1.7}, "DD-PBE0 against r²SCAN": {"on_each_member's_sign": {"agree": 3, "disagree": 0}, "on_each_pair's_order": {"agree": 3, "disagree": 0}, "mean_difference": 0.0867, "mean_absolute_difference_as_percent_of_the_mean_size": 1.7, "mean_absolute_difference_in_changes_between_members_as_percent_of_their_mean_size": 2.9}}}]}